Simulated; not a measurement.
{"formula": "C10H13BrO2", "space_group": "P2_1", "property": "electric field gradients and quadrupole couplings", "method": {"name": "r²SCAN+rVV10", "program": "dft", "known_error": "In our tests on 74 crystals, 83 quadrupole couplings of various elements lay typically 10% from the measured ones, and within 25% four times in five, though small ones can be far off."}, "notes": ["The gradients are for atoms at rest. Vzz is the tensor's principal value of largest size. A coupling is the size of eQVzz/h, for the isotope's tabulated quadrupole moment Q (Stone, IAEA, INDC(NDS)-0833, 2021). A site's number counts its element's sites in the structure's order.", "Our tests had no ²H. Where water or a CH₃, NH₃ or NH₄ group turns, a measured coupling is an average, and can be far smaller.", "The remaining notes are on the crystal's structure and ground state.", "In a crystal of molecules, the gap in r²SCAN+rVV10 was typically 35 to 45% narrower than by G₀W₀ in our tests."], "caution": "Some of these results are doubtful; see the notes after them.", "structure": {"cell": {"a": 6.093, "b": 7.864, "c": 9.771, "beta": 92.62}, "sites": [["C", "2a", -0.002, 0, 0.2853], ["C", "2a", 0.0226, 0.3175, 0.3366], ["C", "2a", 0.0741, 0.0523, 0.0597], ["C", "2a", 0.1201, 0.5031, 0.8567], ["C", "2a", 0.1394, 0.1647, 0.28], ["C", "2a", 0.1308, 0.8347, 0.2948], ["C", "2a", 0.2401, 0.91, 0.0616], ["C", "2a", 0.2615, 0.8073, 0.1719], ["C", "2a", 0.3745, 0.1527, 0.3397], ["C", "2a", 0.3913, 0.8922, 0.9521], ["H", "2a", 0.0147, 0.3084, 0.4475], ["H", "2a", 0.0336, 0.0942, 0.9553], ["H", "2a", 0.0182, 0.7268, 0.3067], ["H", "2a", 0.1136, 0.5075, 0.6305], ["H", "2a", 0.1123, 0.4331, 0.3121], ["H", "2a", 0.1437, 0.828, 0.708], ["H", "2a", 0.1925, 0.3805, 0.8857], ["H", "2a", 0.2467, 0.6012, 0.8652], ["H", "2a", 0.2414, 0.8302, 0.3863], ["H", "2a", 0.3811, 0.7044, 0.1737], ["H", "2a", 0.4595, 0.2727, 0.3248], ["H", "2a", 0.4652, 0.0481, 0.2966], ["H", "2a", 0.508, 0.7846, 0.9622], ["O", "2a", 0.1649, 0.1964, 0.1338], ["O", "2a", 0.3984, -0.0106, 0.8544], ["Br", "2a", 0.3894, 0.1127, 0.539]], "relaxed_in": "r²SCAN+rVV10", "starting_structure": "a measured one from the Crystallography Open Database"}, "values": {"sites": {"C1": {"Vzz_1e21_V_per_m2": -0.65, "asymmetry": 0.78}, "C2": {"Vzz_1e21_V_per_m2": 0.7, "asymmetry": 0.27}, "C3": {"Vzz_1e21_V_per_m2": 3.78, "asymmetry": 0.32}, "C4": {"Vzz_1e21_V_per_m2": -0.59, "asymmetry": 0.57}, "C5": {"Vzz_1e21_V_per_m2": 3.67, "asymmetry": 0.28}, "C6": {"Vzz_1e21_V_per_m2": 0.62, "asymmetry": 0.88}, "C7": {"Vzz_1e21_V_per_m2": 2.36, "asymmetry": 0.48}, "C8": {"Vzz_1e21_V_per_m2": 4.72, "asymmetry": 0.22}, "C9": {"Vzz_1e21_V_per_m2": 4.65, "asymmetry": 0.2}, "C10": {"Vzz_1e21_V_per_m2": 5.12, "asymmetry": 0.24}, "H1": {"Vzz_1e21_V_per_m2": 2.85, "asymmetry": 0.02, "isotope": "2H", "quadrupole_coupling_size_MHz": 0.197, "highest_NQR_line_MHz": 0.149}, "H2": {"Vzz_1e21_V_per_m2": 2.73, "asymmetry": 0.06, "isotope": "2H", "quadrupole_coupling_size_MHz": 0.189, "highest_NQR_line_MHz": 0.144}, "H3": {"Vzz_1e21_V_per_m2": 2.63, "asymmetry": 0.03, "isotope": "2H", "quadrupole_coupling_size_MHz": 0.182, "highest_NQR_line_MHz": 0.138}, "H4": {"Vzz_1e21_V_per_m2": 2.73, "asymmetry": 0.03, "isotope": "2H", "quadrupole_coupling_size_MHz": 0.188, "highest_NQR_line_MHz": 0.143}, "H5": {"Vzz_1e21_V_per_m2": 2.8, "asymmetry": 0.04, "isotope": "2H", "quadrupole_coupling_size_MHz": 0.193, "highest_NQR_line_MHz": 0.147}, "H6": {"Vzz_1e21_V_per_m2": 2.83, "asymmetry": 0.03, "isotope": "2H", "quadrupole_coupling_size_MHz": 0.195, "highest_NQR_line_MHz": 0.148}, "H7": {"Vzz_1e21_V_per_m2": 2.75, "asymmetry": 0.02, "isotope": "2H", "quadrupole_coupling_size_MHz": 0.19, "highest_NQR_line_MHz": 0.144}, "H8": {"Vzz_1e21_V_per_m2": 2.8, "asymmetry": 0.0, "isotope": "2H", "quadrupole_coupling_size_MHz": 0.194, "highest_NQR_line_MHz": 0.145}, "H9": {"Vzz_1e21_V_per_m2": 2.66, "asymmetry": 0.02, "isotope": "2H", "quadrupole_coupling_size_MHz": 0.184, "highest_NQR_line_MHz": 0.139}, "H10": {"Vzz_1e21_V_per_m2": 2.65, "asymmetry": 0.04, "isotope": "2H", "quadrupole_coupling_size_MHz": 0.183, "highest_NQR_line_MHz": 0.139}, "H11": {"Vzz_1e21_V_per_m2": 2.68, "asymmetry": 0.02, "isotope": "2H", "quadrupole_coupling_size_MHz": 0.186, "highest_NQR_line_MHz": 0.14}, "H12": {"Vzz_1e21_V_per_m2": 2.79, "asymmetry": 0.03, "isotope": "2H", "quadrupole_coupling_size_MHz": 0.193, "highest_NQR_line_MHz": 0.146}, "H13": {"Vzz_1e21_V_per_m2": 2.4, "asymmetry": 0.02, "isotope": "2H", "quadrupole_coupling_size_MHz": 0.166, "highest_NQR_line_MHz": 0.125}, "O1": {"Vzz_1e21_V_per_m2": -18.5, "asymmetry": 0.92, "isotope": "17O", "quadrupole_coupling_size_MHz": 11.5, "highest_NQR_line_MHz": 3.08}, "O2": {"Vzz_1e21_V_per_m2": -17.8, "asymmetry": 0.29, "isotope": "17O", "quadrupole_coupling_size_MHz": 11.0, "highest_NQR_line_MHz": 3.25}, "Br": {"Vzz_1e21_V_per_m2": 71.2, "asymmetry": 0.02, "Vzz_axis": "towards a neighbouring C", "isotope": "79Br", "quadrupole_coupling_size_MHz": 532, "highest_NQR_line_MHz": 266}}}, "ground_state": {"method": "r²SCAN+rVV10", "program": "dft", "energy_above_hull_meV_per_atom": 193, "magnetic_order": "none"}, "notes_on_the_results": {"notes": ["Among the atoms of Br, Vzz lies along 2 different directions.", "By Löwdin's projections, Br's p orbital along the axis of Vzz holds 1.23 electrons, and the two across it 1.96 each on average. These counts move charge from anions to cations, so they compare only between sites with like neighbours, and to about 0.03 electron. In our tests such counts followed large changes of a gradient, but not always those of about 10%.", "Where the asymmetry is near 1, Vzz's sign and axis say little.", "The remaining notes are on the crystal's structure and ground state.", "Its volume ends 8% smaller than in the measured structure from which it began. The calculation leaves out thermal and zero-point expansion."]}, "run_times": {"this_property": ["r²SCAN+rVV10 single point with electric field gradients (52 atoms, 90 k-points): 23 s on 16 vCPUs (AMD EPYC).", "r²SCAN+rVV10 single point (52 atoms, 90 k-points): 33 s on 16 vCPUs (AMD EPYC).", "Together these used 15 vCPU-minutes."]}}